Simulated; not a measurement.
{"formula": "GeSe", "space_group": "Pnma", "property": "an insulator's quasiparticle gap, as photoemission measures it", "method": {"name": "G₀W₀, starting from the crystal as relaxed in r²SCAN+rVV10", "program": "dft", "settings": {"start": "r²SCAN"}, "as_run": ["G₀W₀ from r²SCAN, by the DFT code, on the structure that r²SCAN+rVV10 relaxed in the DFT code, with the screening's full dependence on frequency and without spin–orbit coupling or phonons."], "by_quantity": ["band gap, least direct gap: G₀W₀ from r²SCAN"], "in_general": "One step of many-body perturbation theory corrects a starting functional's band edges for screened exchange and correlation. Excitons, phonons and spin–orbit coupling, which usually lower absorption edges, are left out. Started from r²SCAN it averaged 0.1 eV above 24 simple solids' measured gaps, and started from HSE06 0.3, scattering by 0.2. From r²SCAN, shallow filled d levels left gaps too narrow, by 1.4 eV in CuCl and 0.5 in ZnO, probably partly because our basis is incomplete. The DFT code calculates the quasiparticle levels. Our own scripts extrapolate them in plane waves and k-points, interpolate the corrections onto the crystal's denser bands, and for heavy atoms may estimate spin–orbit coupling from its effect in r²SCAN."}, "notes": ["G₀W₀ from r²SCAN, by the DFT code, on the structure that r²SCAN+rVV10 relaxed in the DFT code, with the screening's full dependence on frequency and without spin–orbit coupling or phonons."], "values": {"band_gap_by_G₀W₀_from_r²SCAN_in_eV": 1.53, "least_direct_gap_by_G₀W₀_from_r²SCAN_in_eV": 1.53, "excess_of_the_least_direct_gap_over_the_band_gap_by_G₀W₀_from_r²SCAN_in_eV": 0}, "structure": {"cell": {"a": 10.957, "b": 3.798, "c": 4.547}, "sites": [["Ge", "4c", 0.1242, 0.25, 0.1164], ["Se", "4c", 0.3518, 0.25, 0.9896]], "relaxed_in": "r²SCAN+rVV10", "starting_structure": "a measured one from the Crystallography Open Database"}, "notes_on_the_results": {"notes": ["Band gap by G₀W₀: 1.53 eV, direct, at Γ. Other k-points, in another valley or along a flat band, lie so near an edge in energy that whether the gap is direct is too close to tell. Taken at face value, the valence band is 0.04 eV lower at a point near k = (0, 0, 0.32) than at Γ. Here k is in the reciprocal axes of the conventional cell.", "In r²SCAN without rVV10, G₀W₀'s two edge states lie 1.05 eV apart. With bare exact exchange in place of r²SCAN's exchange and correlation they would lie 5.7 eV apart, so screening takes back 4.2 eV. The quasiparticles' weights Z are 0.77 at the top and 0.78 at the bottom.", "Convergence: 96 k-points, with the screening and the empty bands cut off at 100 eV, give an unconverged 1.34 eV. Extrapolating the mesh, from 36 and 96 points, changes that by +0.01 eV. Extrapolating the basis, by runs with harder PAW files and cutoffs of up to 260 eV on a coarser mesh, and by a remainder that is fitted to higher cutoffs in small cells, changes it by +0.19 eV. The numerical error is about ±0.06 eV, mostly from the basis.", "Spin–orbit coupling narrows r²SCAN's gap by 0.02 eV."], "on_the_method": {"caveats": ["The numerical error is about ±0.06 eV, mostly from the basis."], "uncertainty_of_the_calculation": {"band gap": "0.06 eV"}}}, "run_times": {"this_calculation": ["G₀W₀@r²SCAN quasiparticle energies with their ground state, 4 runs (8 atoms): from 55 s (4 k-points, 490 bands, 100 eV screening cutoff) to 25 min (36 k-points, 490 bands, 100 eV screening cutoff) on 4 vCPUs (Intel Xeon), summing to 33 min.", "G₀W₀@r²SCAN quasiparticle energies with their ground state, 2 runs (8 atoms): 12 min (4 k-points, 1,861 bands, 260 eV screening cutoff) and 28 min (96 k-points, 490 bands, 100 eV screening cutoff) on 16 vCPUs (AMD EPYC).", "r²SCAN+rVV10 single point with band energies (8 atoms, 60 k-points, bands at 28 k-points): 22 s on 4 vCPUs (Intel Xeon).", "r²SCAN single point, 2 runs (8 atoms): 7 s (60 k-points) and 16 s (210 k-points) on 4 vCPUs (Intel Xeon).", "r²SCAN single point with band energies, 2 runs (8 atoms, 60 k-points): 18 s (bands at 11 k-points) and 35 s (bands at 84 k-points) on 4 vCPUs (Intel Xeon).", "r²SCAN+SOC single point with band energies (8 atoms, 60 k-points, with a search for the band edges over many further k-points): 1.8 min on 16 vCPUs (AMD EPYC).", "Together these used 13 vCPU-hours."]}}